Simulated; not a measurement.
{"formula": "Ru2ZnSn", "space_group": "Fm-3m", "property": "plasma frequency and Fermi velocity", "method": {"name": "r²SCAN", "program": "Our DFT code and BoltzTraP2 26.3.1", "known_error": "In our tests on 28 metals, its plasma frequencies missed the measured ones by 13% in the median and were mostly too high, most of all in the magnets Fe and FeSn, at 1.7 and 2.6 times the measured."}, "notes": ["BoltzTraP2 interpolated the bands from 120 irreducible k-points. The sums over the Fermi surface are at 300 K, without spin–orbit coupling. The plasma frequency is Drude's, unscreened. All electrons are taken to have one mean free path λ, which isn't calculated. Correlations that make electrons heavier are left out.", "These are the figures of the magnetic order that is given, and can change much with that order."], "caution": "The crystal's structure or ground state is in some doubt; see the notes after the results.", "structure": {"cell": {"a": 6.202}, "sites": [["Ru", "8c", 0.25, 0.25, 0.25], ["Zn", "4a", 0, 0, 0], ["Sn", "4b", 0.5, 0.5, 0.5]], "relaxed_in": "r²SCAN", "starting_structure": "a calculated one from the Alexandria database"}, "values": {"plasma_frequency_eV": 6.57, "rms_fermi_velocity_1e5_m_per_s": 5.43, "resistivity_times_mean_free_path_1e-16_ohm_m2": 7.02, "spin_polarisation_of_current_percent": -3}, "ground_state": {"method": "r²SCAN", "program": "our DFT code", "energy_above_hull_meV_per_atom": 74, "magnetic_order": "ferromagnetic", "kind_of_order_is_decided_in_this_method": false}, "repeats": [{"of": "a sum over the Fermi surface", "report": ["Fermi surface at 300 K, on the structure that our DFT code relaxed, by BoltzTraP2 on VASP's bands in r²SCAN without spin–orbit coupling.", "The plasma frequency is 6.55 eV in all directions. The root-mean-square velocity is 5.31 × 10⁵ m/s.", "With one mean free path for all electrons, the resistivity times that path is 6.98 × 10⁻¹⁶ Ω m² in all directions.", "The mean plasma frequency is 4.56 eV for the majority spin and 4.71 eV for the minority spin, which add in squares. In this sum the two have 0.27 and 0.60 states per eV and atom, with root-mean-square velocities of 6.61 and 4.60 × 10⁵ m/s. With one relaxation time, the current's spin polarisation is 3%, in favour of the minority spin.", "Each run chooses its own uniform k-mesh, which here has 3,375 points, so part of any difference from another run may be the mesh's."], "run_times": {"this_calculation": ["BoltzTraP2, band interpolation and Boltzmann transport, 2 runs (4 atoms, 12 bands): 26 s (120 irreducible k-points) and 27 s (56 irreducible k-points) on 4 vCPUs (AMD EPYC)."]}}], "notes_on_the_results": {"notes": ["The mean plasma frequency is 4.57 eV for the majority spin and 4.72 eV for the minority spin, which add in squares. In these sums the two spins have 0.24 and 0.60 states per eV and atom, with root-mean-square velocities of 7.12 and 4.61 × 10⁵ m/s. With one relaxation time, the current's spin polarisation is 3%, in favour of the minority spin.", "The remaining notes are on the crystal's structure and ground state.", "The magnetic order is undecided, since the lowest states are too close to rank with confidence. DFT often gives a metal weak moments that the real one lacks, so this one's may not be real."]}, "run_times": {"this_property": ["Our DFT code, r²SCAN single point with band energies, 3 runs (4 atoms, 15×15×15 k-mesh, spin-polarised): from 24 s (bands at 56 k-points) to 29 s (bands at 320 k-points) on 4 vCPUs (Intel Xeon), summing to 81 s.", "BoltzTraP2, band interpolation and Boltzmann transport, 2 runs (4 atoms, 12 bands): 22 s (120 irreducible k-points) and 23 s (56 irreducible k-points) on 4 vCPUs (AMD EPYC).", "Together these used 8.4 vCPU-minutes."]}}